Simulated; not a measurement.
{"formula": "Fe2Co3Ir4", "space_group": "C2/m", "property": "magnetic ground state among collinear orders", "method": {"name": "r²SCAN", "program": "dft", "known_error": "On metals of V to Ni other than oxides and halides in our tests, it told rightly whether a magnet has a net moment or is an antiferromagnet in 82 of 96, made strong magnets' net moments 14% too large on average, and gave moments to 13 of 22 that have no magnetic order. Its competing phases and elements may have used any of our builds. Put on one zero, their energies agreed within 0.13 meV per atom in nine of ten, but about one magnetic run in fifty ended in another state."}, "notes": ["The moments are spins alone, and a site's is that within a sphere whose radius is about 0.4 of its atom's shortest bond.", "A label such as Co1 counts that element's sites, in the structure's order.", "The values with spin–orbit coupling rest on a further run, with no atom moved and the spins started along c. All the others leave it out.", "Moments that are too large can reverse the polarisation's sign, as they do in iron.", "r²SCAN puts the magnetic metals Cr, Fe and Co too low in energy beside many of their compounds, so one that has been made can seem unstable, most of all where that element is among its competing phases.", "In our tests r²SCAN made most magnetic metals' net moments too large, a few by over half. A weak moment can be several times too large, and even a large one may not be real."], "caution": "Some of these results are doubtful; see the notes after them.", "structure": {"cell": {"a": 13.604, "b": 2.696, "c": 6.922, "beta": 114.57}, "sites": [["Fe", "4i", 0.3383, 0, 0.0124], ["Co", "2a", 0, 0, 0], ["Co", "4i", 0.1491, 0, 0.6796], ["Ir", "4i", 0.1873, 0, 0.325], ["Ir", "4i", 0.479, 0, 0.6666]], "relaxed_in": "r²SCAN", "starting_structure": "a calculated one from the Alexandria database"}, "values": {"magnetic_order": "ferromagnetic", "kind_of_order_is_decided_in_this_method": true, "net_moment_μB_per_formula_unit": 12.58, "magnetisation_T": 1.27, "site_moments_μB": {"Fe": 3.16, "Co1": 1.8, "Co2": 1.94, "Ir1": 0.22, "Ir2": 0.34}, "spin_polarisation_at_fermi_level_percent": -4, "with_spin_orbit": {"sizes_of_spin_moments_μB": {"Fe": 3.15, "Co": {"from": 1.79, "to": 1.93}, "Ir": {"from": 0.22, "to": 0.32}}, "net_spin_moment_μB_per_formula_unit": 12.44}, "without_it_on_the_same_k_points": {"sizes_of_spin_moments_μB": {"Fe": 3.16, "Co": {"from": 1.8, "to": 1.93}, "Ir": {"from": 0.21, "to": 0.33}}, "net_spin_moment_μB_per_formula_unit": 12.52}, "list_of_orders": [{"order": "parallel spins", "energy_meV_per_magnetic_atom": 0}, {"order": "spins opposed in none of the Co2–Fe pairs at 2.47 Å, none of the Co1–Fe pairs at 2.61 Å, none of the Co2–Fe pairs at 2.65 Å and all of the Co2–Co2 pairs at 3.78 Å", "energy_meV_per_magnetic_atom": 9.6}, {"order": "spins opposed in none of the Co2–Fe pairs at 2.47 Å, half of the Co1–Fe pairs at 2.61 Å, none of the Co2–Fe pairs at 2.65 Å and none of the Co2–Co2 pairs at 3.78 Å", "energy_meV_per_magnetic_atom": 32}, {"order": "spins opposed in all of the Co2–Fe pairs at 2.47 Å, none of the Co1–Fe pairs at 2.61 Å, all of the Co2–Fe pairs at 2.65 Å and none of the Co2–Co2 pairs at 3.78 Å", "energy_meV_per_magnetic_atom": 156}, {"order": "Co opposed to Fe (spins opposed in all of the Co2–Fe pairs at 2.47 Å, all of the Co1–Fe pairs at 2.61 Å, all of the Co2–Fe pairs at 2.65 Å and none of the Co2–Co2 pairs at 3.78 Å)", "energy_meV_per_magnetic_atom": 210}]}, "ground_state": {"method": "r²SCAN", "program": "dft", "energy_above_hull_meV_per_atom": 95}, "notes_on_the_results": {"notes": ["By their coarse meshes of k-points, the list's energies can be several meV off.", "The polarisation is averaged over about 0.1 eV, and is negative since it favours the minority spin.", "This is the lowest state found from 30 collinear starts. The list's distances and energies, per Fe or Co atom, are from rougher runs with fewer k-points, on the structure relaxed from parallel spins. With the two compared states relaxed and with the full k-points, the best other state lies 5.8 meV per Fe or Co atom higher. The list leaves out further states, from +42 up."]}}